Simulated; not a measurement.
{"material": "amorphous Sb₅₇Te₄₃", "nominal_atomic_percent": {"Sb": 57.0, "Te": 43.0}, "how_its_cells_were_made": "A learned potential (a NEP) cooled 6 melts of about 100 atoms (starting temperature 1200 K) at 0.7 to 6.3 K/ps, under 0.3 GPa, and another, PET-MAD, annealed them. VASP, in r²SCAN+rVV10 without spin, then relaxed each glass's atoms and volume at 0 K. The melts were cooled under a load, which was chosen to bring six trial glasses near their measured densities. So fast a quench leaves more disorder than a real glass has, and the composition may really crystallise or unmix.", "cell": "Number 1 of 6. One cell's values scatter about the glass's.", "atoms_in_the_cell": {"Sb": 56, "Te": 42}, "structure": {"method": "A learned potential's quench, last relaxed in r²SCAN+rVV10 by our DFT code.", "cubic_cell_side_angstrom": 14.985, "positions_angstrom": {"Sb": [[3.53, 5.59, 14.41], [4.48, 10.73, 12.62], [11.09, 3.78, 5.34], [12.53, 12.48, 2.46], [1.01, 0.88, 3.07], [3.95, 9.17, 2.46], [8.62, 10.91, 2.73], [14.78, 7.66, 9.82], [6.57, 11.84, 11.0], [9.2, 14.4, 8.75], [1.95, 7.52, 12.87], [5.98, 0.75, 7.35], [11.76, 5.32, 0.49], [9.22, 5.38, 12.76], [5.61, 0.1, 10.92], [4.4, 14.17, 13.35], [10.25, 2.15, 2.42], [8.77, 9.88, 6.46], [14.2, 13.56, 9.45], [4.17, 1.6, 0.05], [12.27, 13.75, 13.24], [12.74, 10.48, 14.67], [6.39, 3.02, 3.55], [0.16, 6.3, 7.3], [3.5, 14.05, 9.18], [1.57, 2.7, 13.87], [11.48, 4.88, 8.0], [4.3, 3.03, 8.11], [1.12, 14.94, 12.68], [14.62, 8.84, 1.29], [10.49, 8.58, 14.49], [6.5, 9.37, 14.24], [7.27, 11.95, 5.12], [12.4, 11.82, 11.0], [10.48, 1.3, 14.62], [14.29, 3.69, 8.45], [3.04, 9.34, 6.68], [7.96, 4.91, 10.14], [7.98, 2.53, 6.14], [0.43, 8.94, 5.27], [2.95, 4.96, 5.12], [3.91, 8.45, 10.89], [9.68, 6.08, 4.24], [7.02, 13.92, 14.47], [11.65, 12.91, 6.13], [12.59, 9.29, 8.62], [1.07, 4.86, 0.84], [5.66, 5.73, 4.37], [8.06, 1.25, 13.05], [4.82, 13.68, 3.53], [13.52, 4.79, 4.12], [8.27, 9.46, 10.64], [4.41, 1.16, 5.01], [12.96, 3.1, 1.85], [1.81, 0.1, 5.77], [1.96, 4.01, 11.33]], "Te": [[9.74, 13.99, 11.56], [2.7, 13.92, 1.65], [5.55, 8.84, 4.83], [3.16, 6.58, 7.64], [5.06, 2.99, 10.86], [14.1, 6.4, 14.21], [14.15, 11.24, 7.23], [0.6, 10.92, 3.19], [1.55, 1.82, 9.5], [5.79, 11.26, 1.4], [11.38, 3.38, 12.93], [2.98, 3.03, 2.53], [8.98, 14.2, 5.47], [8.91, 10.79, 13.52], [9.92, 11.51, 8.48], [0.02, 2.74, 5.45], [5.18, 11.73, 8.56], [6.45, 4.83, 7.09], [6.77, 8.78, 8.2], [6.77, 7.35, 11.9], [6.27, 3.38, 14.2], [5.27, 6.91, 1.31], [1.71, 12.64, 11.0], [14.84, 13.51, 14.73], [13.58, 0.69, 11.52], [6.68, 0.45, 1.88], [8.68, 4.5, 2.02], [1.73, 9.78, 9.31], [12.28, 7.4, 6.49], [11.86, 0.16, 8.09], [9.82, 13.27, 1.7], [11.37, 10.55, 4.18], [11.08, 7.39, 12.01], [11.82, 7.2, 2.74], [1.62, 6.88, 3.47], [14.14, 9.97, 12.29], [1.96, 9.62, 14.8], [9.39, 6.79, 8.5], [14.11, 4.66, 11.13], [13.11, 14.61, 4.3], [2.94, 12.51, 5.68], [9.53, 2.76, 9.11]]}}, "density": {"method": "The volume that VASP's r²SCAN+rVV10 gave after the learned potential's quench.", "known_error": "It was about 4% under the measured density in 32 chalcogenide glasses and films.", "g_per_cm3": 6.01}, "thermal_conductivity": {"method": "Calculated by the harmonic theory of Allen and Feldman, in r²SCAN+rVV10 without spin, by our plane-wave PAW DFT code. That relaxed the cell's atoms again at its volume, to 0.003 eV/Å, and found its force constants by perturbation theory, at 300 eV and Γ. They were interpolated to 4×4×4 wavevectors. The long-ranged forces of the Born charges are left out in this cell, where the filled and empty levels at that k-point, which may be a defect's, lie within 0.5 eV, and the levels there are smeared by 0.05 eV. A mode's diffusivity sums its couplings to the others by the heat flux, and we gave that sum's delta function a Gaussian's standard deviation of 0.28 meV, which is four spacings of the lower half of the modes. The modes have Bose–Einstein statistics, and the structure is frozen at every temperature. Anharmonicity, the long free paths of sound waves, any electrons' heat and a film's interfaces are left out.", "known_error": "It usually reads low, and it failed its check on changes. For about 35 chalcogenide glasses and films at room temperature, it gave a median of about 0.75 of the measured value, and 0.6 to 1.15 for eight in ten. Most bulk selenides read about 0.7, as did Ge₂Sb₂Te₅, the best-measured film, while one laboratory's films and two Te-rich glasses mostly read high. It followed the changes among bulk Ge–Ga–Se glasses, but among like tellurides it did worse than assuming none. Other temperatures are unchecked, and many such glasses soften or crystallise below 600 K.", "cautions": ["Some of these results are doubtful; see the notes after them."], "at_300_k_w_per_m_k": 0.19, "along_x_y_and_z_at_300_k_w_per_m_k": [0.178, 0.204, 0.187], "by_temperature_w_per_m_k": {"100 K": 0.178, "150 K": 0.185, "200 K": 0.188, "250 K": 0.189, "300 K": 0.19, "400 K": 0.191, "500 K": 0.191, "600 K": 0.191}, "notes_on_the_results": {"cautions": ["In this cell, some interpolated modes away from Γ are imaginary, and are left out.", "In this cell, halving or doubling the Gaussian changes the value at 300 K by 20%.", "In this cell, halving or doubling the Gaussian changes the value at 100 K by 22%."]}}, "notes_on_the_results": {"remarks": ["5 of the 6 melts showed Bragg peaks at first, and ended amorphous only when cooled again, faster."]}, "run_times": ["r²SCAN+rVV10 relaxation, perturbation theory and Allen–Feldman sums in our DFT code (98 atoms): 2,846 s on 16 vCPUs (AMD EPYC)."]}